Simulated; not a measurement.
{"formula": "Zn2SnSiAs4", "space_group": "I-4", "property": "lattice thermal conductivity", "of": {"temperature_K": 600}, "method": {"name": "the phonons' Boltzmann equation with three-phonon, four-phonon and isotope scattering, and wave-like tunnelling between branches, on forces from r²SCAN", "program": "The DFT code, phono3py 4.13 and FourPhonon 1.3, with our own scripts for the force constants", "known_error": "In our test of r²SCAN near 300 K on 44 crystals that are bonded in three dimensions, it lay typically 13% above single crystals' measured values and 50% above polycrystals', and one in ten was off by a factor of 2."}, "notes": ["Sn and Si are ordered here on sites with like surroundings, over which a real sample may mix them at random. The conductivity is the ordered model's. Scattering by disorder is left out, so the disordered alloy's may be several times lower, above all where it mixes unlike masses.", "The conductivity is a mean over directions, for the perfect lattice as it is at 0 K, whether or not that survives to this temperature.", "The force constants were fitted to the forces in 178 randomly displaced supercells, with Born charges found by perturbation theory with r²SCAN.", "The strongest bonds set the cubic forces' share, which says little of a loosely held atom.", "The carriers' medians are weighted by the heat that each mode carries, and that of the free path needn't be the product of the other two. These medians follow whichever modes still carry the heat, so more scattering can raise them.", "Branches are counted from the lowest at each wavevector.", "The phonons' mesh has 1,210 wavevectors, and a listed mode's share of the heat is that of all its equivalent wavevectors together. The modes nearest Γ also stand for the longer waves that the mesh misses, so their shares, and those of the lowest frequencies, depend on the mesh. The four-phonon rates are sampled at random, so the lifetime and share of a mode that is scattered mostly that way can be far off.", "Tunnelling between branches is in the conductivity, and is left out of the shares of the heat and of the medians.", "The grains' walls are taken to scatter every phonon. The values by axis within one grain have the bulk crystal's tunnelling.", "An element's sites are numbered in the order in which the structure lists them.", "Wavevectors q are in the reciprocal axes of the conventional cell.", "The values leave out spin–orbit coupling."], "values": {"conductivity_W_per_m_K": 6.8, "conductivity_by_axis_W_per_m_K": {"a": 6.9, "b": 6.9, "c": 6.7}, "isotopically_pure_conductivity_W_per_m_K": 6.9, "conductivity_in_100_nm_grains_W_per_m_K": 3.6, "conductivity_by_axis_within_one_100_nm_grain_W_per_m_K": {"a": 3.8, "b": 3.8, "c": 3.3}, "frequency_below_which_heat_is_carried_in_100_nm_grains_cm-1": {"50%": 57, "90%": 126}, "percent_of_heat_by_the_lowest_three_branches_in_100_nm_grains": 68, "lattice_thermal_diffusivity_mm2_per_s": 3.9, "isochoric_heat_capacity_MJ_per_m3_K": 1.74, "heat_carriers": {"median_free_path_nm": 99, "median_speed_km_per_s": 2.4, "median_lifetime_ps": 34, "percent_of_heat_capacity_that_carries_half_the_heat": 0.77}, "frequency_below_which_heat_is_carried_cm-1": {"50%": 44, "90%": 95}, "percent_of_heat_by_frequency_cm-1": {"0 to 20": 12, "20 to 40": 35, "40 to 60": 27, "60 to 80": 11, "80 to 100": 7, "100 to 120": 3, "120 to 140": 2, "over 140": 4}, "percent_of_heat_by_branch": {"1": 32, "2": 25, "3": 24, "4": 2, "5": 2, "6": 3, "7 to 24": 11}, "modes_that_carry_the_most_heat": [{"branch": 3, "at": "q = (1/11, 0, 0)", "equivalent_wavevectors": 4, "frequency_cm-1": 24, "speed_km_per_s": 4.5, "lifetime_ps": 120, "percent_of_heat": 4.7}, {"branch": 3, "at": "q = (1/11, 0, 1/5)", "equivalent_wavevectors": 8, "frequency_cm-1": 39, "speed_km_per_s": 4.7, "lifetime_ps": 58, "percent_of_heat": 4.6}, {"branch": 1, "at": "q = (1/11, 0, 1/5)", "equivalent_wavevectors": 8, "frequency_cm-1": 18, "speed_km_per_s": 2.2, "lifetime_ps": 200, "percent_of_heat": 3.6}, {"branch": 3, "at": "q = (0, 0, 1/5)", "equivalent_wavevectors": 2, "frequency_cm-1": 27, "speed_km_per_s": 4.5, "lifetime_ps": 130, "percent_of_heat": 2.9}, {"branch": 1, "at": "q = (1/11, 1/11, 0)", "equivalent_wavevectors": 4, "frequency_cm-1": 17, "speed_km_per_s": 2.2, "lifetime_ps": 270, "percent_of_heat": 2.3}, {"branch": 2, "at": "q = (1/11, 0, 0)", "equivalent_wavevectors": 4, "frequency_cm-1": 16, "speed_km_per_s": 3.0, "lifetime_ps": 120, "percent_of_heat": 2.1}, {"branch": 1, "at": "q = (1/11, 0, 0)", "equivalent_wavevectors": 4, "frequency_cm-1": 16, "speed_km_per_s": 3.0, "lifetime_ps": 120, "percent_of_heat": 2.0}, {"branch": 3, "at": "q = (1/11, 1/11, 1/5)", "equivalent_wavevectors": 8, "frequency_cm-1": 49, "speed_km_per_s": 4.9, "lifetime_ps": 24, "percent_of_heat": 1.8}], "heat_capacity_weighted_anharmonic_linewidth_percent_of_frequency": 1.6, "cubic_forces_at_classical_thermal_displacements_percent_of_harmonic": 24, "four_phonon_percent_of_heat_carrying_phonons_scattering": 16, "tunnelling_percent_of_conductivity": 2}, "structure": {"cell": {"a": 5.733, "c": 11.356}, "sites": [["Zn", "2a", 0, 0, 0], ["Zn", "2c", 0, 0.5, 0.25], ["Sn", "2b", 0, 0, 0.5], ["Si", "2d", 0, 0.5, 0.75], ["As", "8g", 0.2297, 0.2454, 0.8672]], "relaxed_in": "r²SCAN", "starting_structure": "a calculated one from the Open Quantum Materials Database"}, "ground_state": {"method": "r²SCAN", "program": "dft", "energy_above_hull_meV_per_atom": 7, "magnetic_order": "none"}, "notes_on_the_results": {"notes": ["The conductivity would be 21% higher without four-phonon scattering, and 1% lower in the relaxation-time approximation.", "Our own correction for the longest sound waves, which phono3py's mesh samples poorly, gives 13% of the conductivity.", "Tunnelling isn't calculated again for the mean values without four-phonon scattering, with one isotope of each element and in grains, but is held at 0.15 W/(m K).", "By the fitted force constants, the lowest optical mode at Γ is 73 cm⁻¹, moving the atoms mostly perpendicular to c, with 42% of its kinetic energy on As, 41% on Zn (29% on Zn2 and 12% on Zn1) and 15% on Sn; and the lowest mode of the waves that double the cell, at q = (1/2, 1/2, 0), is 53 cm⁻¹, moving the atoms mostly perpendicular to c, with 40% of its kinetic energy on As, 36% on Sn and 24% on Zn (23% on Zn1).", "A separate calculation of its harmonic spectrum, by frozen waves, found no imaginary mode at its own wavevectors.", "The remaining notes are on the crystal's structure and ground state.", "At its size, the gap in r²SCAN is typically 20 to 40% too narrow, by our tests, and can be under half the real one."]}, "run_times": {"this_property": ["Drawing of randomly displaced supercells: 2 s on 4 vCPUs (AMD EPYC).", "r²SCAN single point, 100 runs: from 8 s (32 atoms, 12 k-points) to 25 s (40 atoms, 16 k-points) on 16 vCPUs (AMD EPYC), summing to 21 min.", "r²SCAN single point, 82 runs: from 12 s (24 atoms, 9 k-points) to 33 s (24 atoms, 18 k-points) on 4 vCPUs (AMD EPYC), summing to 29 min.", "r²SCAN DFPT permittivity and Born charges with their ground state (8 atoms, 128 k-points, further k-points of its own for the field's response): 65 s on 16 vCPUs (AMD EPYC).", "phono3py and FourPhonon, phonon Boltzmann transport with three-phonon scattering and randomly sampled four-phonon processes, after a fit of force constants to given forces (8 atoms, 1,210 three-phonon q-points): 3.5 min on 16 vCPUs (AMD EPYC).", "Together these used 8.7 vCPU-hours."]}}